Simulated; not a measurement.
{"formula": "CsYZnSe3", "space_group": "Cmcm", "property": "the band gap in LAK, TASK, mTASK or HLE17, semilocal stand-ins for a hybrid", "method": {"name": "a meta-GGA made for gaps, starting from the crystal as relaxed in r²SCAN+rVV10", "program": "VASP 6.6.1", "settings": {"functional": "mTASK"}, "run_in": "mTASK", "in_general": "Each meta-GGA is self-consistent on the ground state's structure and magnetic order, without spin–orbit coupling. In our tests against measured gaps, mean errors for s–p semiconductors and wide-gap insulators were: TASK +0.1 and −0.5 eV, mTASK +0.4 and +0.5, LAK −0.2 and −2.4, HLE17 −0.3 and −1.7, and r²SCAN −0.6 and −2.5. All were low for oxides with empty d shells, and TASK averaged −0.7 in oxides and fluorides. VASP gives the levels, and our own scripts find the band edges. Any check in GPAW calls Libxc through a wrapper of our own for LAK and HLE17, and makes some of its PAW files afresh."}, "values": {"band_gap_in_mTASK_in_eV": 3.82, "excess_of_the_least_direct_gap_over_the_band_gap_in_mTASK_in_eV": 0}, "structure": {"cell": {"a": 4.129, "b": 15.784, "c": 10.908}, "sites": [["Cs", "4c", 0, 0.2589, 0.25], ["Y", "4a", 0, 0, 0], ["Zn", "4c", 0, 0.5409, 0.25], ["Se", "4c", 0, 0.946, 0.25], ["Se", "8f", 0, 0.3807, 0.5587]], "relaxed_in": "r²SCAN+rVV10", "starting_structure": "a measured one from the Crystallography Open Database"}, "notes_on_the_results": {"notes": ["Band gap in mTASK, by VASP, on the structure that r²SCAN+rVV10 gave: 3.82 eV, direct, at Γ.", "Band gap in r²SCAN+rVV10 itself, by our DFT code in the ground state: 2.55 eV, indirect, from Γ to the zone-boundary point k = (0, 1, 0). Here k is in the reciprocal axes of the conventional cell."]}, "run_times": {"this_calculation": ["VASP, mTASK ground state and band-edge search (12 atoms, 48 k-points): 12 min on 16 vCPUs (AMD EPYC)."]}}